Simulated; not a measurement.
{"formula": "MgPd2Au8", "space_group": "Immm", "property": "optical response and colour of a metal", "method": {"name": "r²SCAN", "program": "dft", "known_error": "In our tests on 21 metals, its reflectance near 633 nm missed the measured one by 4 percentage points in the median, but by 19 to 28 in copper, TiN and AuAl₂, and in an earlier test by 38 in VN."}, "notes": ["The spectrum is that of independent particles, without local fields or spin–orbit coupling. The free electrons' damping isn't calculated, but taken as 0.1 eV. The transitions between bands are smeared by 0.1 eV, and their lifetimes, which would smooth peaks and dips, are left out.", "A reflectance is a flat surface's at normal incidence, and the colour is that of its mirror reflection in daylight. They and ε are means over polarisations. The film is free-standing and has that mean ε, and the sunlight is AM1.5G. The sphere is far smaller than the wavelength, and a value for a range is a mean over photon energy.", "r²SCAN puts the filled d bands of Au too high, so any transitions from them begin too low, in a true metal by some tenths of an eV.", "The lowest plasmon is taken as the first energy at which ε₁ rises through zero with an ε₂ under 2, or under 5 if that zero is sharp."], "values": {"unscreened_plasma_energy_of_free_electrons_eV": 6.05, "least_unscreened_plasma_energy_over_polarisations_eV": 5.84, "polarisation_of_plasmon_and_onset": "none, as they are those of the mean ε", "lowest_plasmon_eV": null, "interband_onset_eV": null, "reflectance_percent": {"450 nm": 51, "550 nm": 55, "633 nm": 58, "650 nm": 59}, "permittivity_at_633_nm": {"ε1": -6.3, "ε2": 13}, "interband_ε2": {"0.5 eV": 61, "0.75 eV": 31, "1 eV": 24, "1.25 eV": 16, "1.5 eV": 13, "2 eV": 12, "3 eV": 10, "5 eV": 5.0}, "plasmonic_quality_−ε1/ε2_at_633_nm": 0.48, "colour_CIELAB": {"L*": 79, "a*": 1, "b*": 4, "C*": 4}, "sunlight_absorbed_by_an_opaque_piece_percent": 33, "daylight_through_a_10_nm_film_percent": 32, "width_of_hyperbolic_range_eV": 0.0, "absorption_of_a_small_sphere_in_water_um2_per_um3": {"400 to 700 nm": 22, "700 to 1350 nm": 5.3}, "mean_interband_ε2_from_800_to_2500_nm": 25}, "structure": {"cell": {"a": 4.193, "b": 7.371, "c": 12.539}, "sites": [["Mg", "2a", 0, 0, 0], ["Pd", "4i", 0, 0, 0.3188], ["Au", "4h", 0, 0.21, 0.5], ["Au", "4j", 0.5, 0, 0.1553], ["Au", "8l", 0, 0.264, 0.1576]], "relaxed_in": "r²SCAN", "starting_structure": "a calculated one from the Alexandria database"}, "ground_state": {"method": "r²SCAN", "program": "dft", "energy_above_hull_meV_per_atom": 74, "magnetic_order": "none"}, "notes_on_the_results": {"notes": ["The free electrons' plasma energy is 6.05 eV (6.2 along a, 6.1 along b and 5.8 along c). The mean ε₁ first rises through zero at 7.18 eV, but with an ε₂ of 3.5 that is too damped to count as a plasmon. With such a loss a zero counts only if its width is under a fifth of its energy, and this one's width is more than that energy. The mean ε has no plasmon up to 24 eV.", "The mean ε₂ of the transitions between bands is already over 1 at 0.3 eV, the lowest energy that is looked at, so no onset is given.", "At 633 nm, depending on the polarisation, it reflects 64% along a, 56% along b and 55% along c, a contrast of 8 points by the unrounded values.", "The absorption of a small sphere of it in water has no strong, clear peak between 0.5 and 5 eV, but rises to 86 μm² per μm³ by 5 eV. The sphere's plasmon needs ε₁ near −3.5 and a small ε₂.", "From 6.79 eV to 8 eV, the highest that is looked at, ε₁ is negative for one polarisation and positive for another. But to count as hyperbolic it has to be larger in size than ε₂ in both, and no such range is 0.05 eV wide. Within that stretch it comes nearest at 7.36 eV, where ε is −0.23 + 3.6i along a, 0.00 + 3.2i along b and 0.24 + 3.4i along c."]}, "run_times": {"this_property": ["r²SCAN single point with independent-particle optics (11 atoms, 324 k-points, 162-point k-mesh for the optics, 170 bands, k·p interpolation between the k-points): 2.9 min on 4 vCPUs (Intel Xeon)."]}}